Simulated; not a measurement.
{"material": "Hf0.5Zr0.5O2 with La on 6.25% of the cation sites and compensating vacancies on 1.56% of the O sites, as a (001) film at -3% biaxial strain", "series": ["Hf0.5Zr0.5O2 with 2 X on cation sites and 1 anion vacancy, in a cell of 32 formula units, as a (001) film at -3% strain: the element X changes", "Hf0.5Zr0.5O2 with 2 La on cation sites and 1 anion vacancy, in a cell of 32 formula units, as a (001) film: the strain changes", "Fluorite oxides with 2 La on cation sites and 1 anion vacancy, in a cell of 32 formula units, as a (001) film at -3% strain: the host changes"], "method": "Plane-wave PAW DFT in our DFT code, with static nuclei, in a neutral periodic cell of 32 formula units, Hf15Zr15La2O63. Structures were searched with the learned potential PET-MAD, which also proposed the steps, and relaxed on r²SCAN+rVV10's forces at the k-point (¼, ¼, ¼). Values in r²SCAN, PBEsol and LDA are each relaxed again in that functional, on its own lattice, and HSE06's are single points on the r²SCAN+rVV10 structures. Energies, gaps and charges are taken on four k-points that include Γ, after a search for lower electronic states, which also tries spin in the main method, and in the others if the gap is narrow. A gap is between the last filled and the first empty level there, a defect's included. The smooth cutoff is centred at 570 eV, or 510 eV in HSE06. The film is a bulk cell with no surfaces, whose plane is held at this strain from the same composition's stress-free polar phase (positive is tensile). It can stretch and shear out of that plane. The polar phase's long axis is a, its polar and spacer layers alternate along b, and its polar axis is c. Space groups are those of the pure oxides. Each phase was tested for a plateau by relaxing its atoms further, towards 0.001 eV/Å, and then its cell if they moved, and any fall of over 0.5 meV per formula unit was kept. The cations are in one fixed quasi-random arrangement. Coordinations are Hoppe's effective ones, with their weighted bond lengths. PET-MAD tried each compensating vacancy or guest anion on each site in turn, separately in each stress-free phase. The search for the tetragonal phase leans against forms in which Hf and Zr lose their eighth bond, and of two searches for a sevenfold phase, one that keeps it whole is preferred to one that half collapses. Each rival phase is clamped to the same plane, in the lowest of the orientations that fit it best. The polar phase has the film's named orientation, and is listed again in its own lowest one, which is the fair match for its rivals. Lattices are in the first one's axes. The orientations that are tried follow the pure phase's shape and symmetry, so with dopants or vacancies an untried one can lie lower. The other methods keep the main one's orientations, which needn't be their lowest, as the functionals differ in how far they favour a denser one. A phase that wasn't found may last in an orientation that fits less well. Two cells' levels are lined up by the mean electrostatic potential at their O atoms. There is no vibrational, surface or interface energy.", "known_errors": ["The checks against measurements give mean differences, for r²SCAN+rVV10 unless another method is named. Our marks were set beforehand. A value's is in brackets, and changes between compositions or stresses have to be within 50% of their size, with 80% going the right way.", "The polar phase's lattice constants, against measured ones of HfO2 with Ce, Y or Zr and of ZrO2: 0.6% off on 16 values (mark 1%). This met our marks.", "The HSE06 gap, against a film of Hf0.5Zr0.5O2: 6% too high on 1 value (mark 10%). This met our marks.", "The tetragonal phase's energy over the monoclinic's at 0 K, against the heats of that change in hot HfO2 and ZrO2: 28% too high on 2 values (mark 30%); the change is 98% off. This missed our marks.", "Whether the dopants with which one lab found a high remanent polarisation (Y, La, Sr, Ba, Nd, Sm and Er) favour polar over monoclinic HfO2, at 6.25%, more than those with a low one (Al, Ga, In, Mg, Co and Ni): 42 of 42 pairs go the right way. This met our marks. The order within either group wasn't tested.", "Which way HfO2's phases move with more Y, Sr, Ba, Mg or Ce, against experiment: 5 of 6 go the right way. This met our marks. The wrong one is Mg's.", "Other dopants weren't checked, nor the effects of vacancies or strain.", "VASP's r²SCAN+rVV10 differs by 6% on 23 energies (of 36 meV per formula unit on average).", "In undoped crystals, on 33 energies (of 47 meV per formula unit on average), the differences from the RPA are 6% for r²SCAN+rVV10, 33% for r²SCAN, 13% for PBEsol, 35% for LDA and 50% for HSE06.", "A doped cell's stress-free phases are searched twice, the second time harder. So a lower form may remain.", "Another quasi-random arrangement of the dopants changed 84 energies between phases by 24% on average, and 28 meV per formula unit at most."], "doubts": ["Some of these results are doubtful; see the notes after them."], "energy_over_the_polar_phase_meV_per_formula_unit": {"monoclinic (P2₁/c)": {"r²SCAN+rVV10": -1.9, "r²SCAN": -15.5, "PBEsol": -15.4, "LDA": -2.9, "HSE06": -20.6, "methods_agree_on_the_sign": "too close to tell"}, "antipolar orthorhombic (Pbca)": {"r²SCAN+rVV10": -76.3, "r²SCAN": -70.5, "PBEsol": -71.0, "LDA": -76.1, "HSE06": -73.5, "methods_agree_on_the_sign": "yes"}, "tetragonal (P4₂/nmc)": {"r²SCAN+rVV10": -6.3, "PBEsol": -9.4, "LDA": -18.3, "HSE06": -14.0, "methods_agree_on_the_sign": "yes among these, but there is no value in r²SCAN"}, "best-oriented polar": {"r²SCAN+rVV10": -56.6, "r²SCAN": -54.7, "PBEsol": -54.1, "LDA": -56.7, "HSE06": -59.7, "methods_agree_on_the_sign": "yes"}}, "lowest_of_these": {"r²SCAN+rVV10": "antipolar", "r²SCAN": "antipolar", "PBEsol": "antipolar", "LDA": "antipolar", "HSE06": "antipolar"}, "changes": {"from": "Hf0.5Zr0.5O2 with La on 6.25% of the cation sites and compensating vacancies on 1.56% of the O sites, as a (001) film at 0% biaxial strain", "the monoclinic (P2₁/c) phase's energy over that of the polar phase in the film's named orientation, in meV per formula unit": {"r²SCAN+rVV10": 6.4, "r²SCAN": 4.8, "PBEsol": 8.0, "LDA": 9.7, "HSE06": 6.5, "methods_agree_on_the_sign": "yes"}, "the antipolar orthorhombic (Pbca) phase's energy over that of the polar phase in the film's named orientation, in meV per formula unit": {"r²SCAN+rVV10": -67.7, "r²SCAN": -65.8, "PBEsol": -64.8, "LDA": -67.7, "HSE06": -70.5, "methods_agree_on_the_sign": "yes"}, "the best-oriented polar phase's energy over that of the polar phase in the film's named orientation, in meV per formula unit": {"r²SCAN+rVV10": -56.6, "r²SCAN": -54.7, "PBEsol": -54.1, "LDA": -56.7, "HSE06": -59.7, "methods_agree_on_the_sign": "yes"}, "the polar phase's gap, in eV": {"r²SCAN+rVV10": 0.25, "r²SCAN": 0.24, "PBEsol": 0.22, "LDA": 0.24, "HSE06": 0.28, "methods_agree_on_the_sign": "yes"}, "the polar phase's last filled and first empty levels, in eV": {"HSE06": [0.08, 0.35]}}, "phases": {"polar orthorhombic (Pca2₁)": {"search": "PET-MAD relaxed 17 starts, of which 17 kept this phase, and r²SCAN+rVV10 refined 1.", "r²SCAN+rVV10": {"a_b_c_A": [5.123, 4.914, 5.223], "angles_deg": [89.8, 90.2, 90.0], "volume_per_cation_site_A3": 32.87, "by_element": {"La": {"coordination": 6.8, "bond_A": 2.395, "bader_charge_e": 2.13}, "Hf": {"coordination": 6.7, "bond_A": 2.11, "bader_charge_e": 2.72}, "Zr": {"coordination": 6.5, "bond_A": 2.118, "bader_charge_e": 2.67}, "O": {"coordination": 3.3, "bond_A": 2.117, "bader_charge_e": -1.35}}, "mean_anion_shifts_from_fluorite_A": {"tetragonal_along_a": 0.337, "polar_along_c": 0.31, "antipolar_along_c": 0.313}, "mean_stress_in_the_plane_GPa": -13.3, "rms_shift_from_the_pure_phase_A": 0.19}, "r²SCAN": {"a_b_c_A": [5.139, 4.925, 5.235], "angles_deg": [89.8, 90.2, 90.0]}, "PBEsol": {"a_b_c_A": [5.113, 4.908, 5.218], "angles_deg": [89.8, 90.2, 90.0]}, "LDA": {"a_b_c_A": [5.068, 4.872, 5.178], "angles_deg": [89.8, 90.2, 90.0]}, "gap_eV": {"r²SCAN+rVV10": 4.19, "r²SCAN": 4.22, "PBEsol": 3.69, "LDA": 3.69, "HSE06": 5.28}, "lowest_sites_found": [{"what": "anion vacancy", "bonded_sites": ["Hf", "La", "Zr"], "nearest_dopant_A": 2.0}]}, "monoclinic (P2₁/c)": {"search": "PET-MAD relaxed 26 starts, of which 25 kept this phase, and r²SCAN+rVV10 refined 3.", "r²SCAN+rVV10": {"a_b_c_A": [5.123, 4.914, 5.396], "angles_deg": [96.9, 90.1, 90.0], "volume_per_cation_site_A3": 33.71, "by_element": {"La": {"coordination": 5.8, "bond_A": 2.339, "bader_charge_e": 2.12}, "Hf": {"coordination": 6.5, "bond_A": 2.103, "bader_charge_e": 2.71}, "Zr": {"coordination": 6.5, "bond_A": 2.114, "bader_charge_e": 2.67}, "O": {"coordination": 3.3, "bond_A": 2.112, "bader_charge_e": -1.35}}, "mean_stress_in_the_plane_GPa": -13.2}, "r²SCAN": {"a_b_c_A": [5.139, 4.925, 5.434], "angles_deg": [97.1, 90.1, 90.0]}, "PBEsol": {"a_b_c_A": [5.113, 4.908, 5.409], "angles_deg": [97.3, 90.1, 90.0]}, "LDA": {"a_b_c_A": [5.068, 4.872, 5.352], "angles_deg": [97.3, 90.1, 90.0]}, "gap_eV": {"r²SCAN+rVV10": 4.06, "r²SCAN": 4.09, "PBEsol": 3.55, "LDA": 3.53, "HSE06": 5.13}, "last_filled_and_first_empty_levels'_shifts_from_the_polar_phase_eV": {"HSE06": [-0.02, -0.17]}, "lowest_sites_found": [{"what": "anion vacancy", "bonded_sites": ["Hf", "La", "Zr"], "nearest_dopant_A": 2.0}]}, "antipolar orthorhombic (Pbca)": {"search": "PET-MAD relaxed 17 starts, of which 17 kept this phase, and r²SCAN+rVV10 refined 1.", "r²SCAN+rVV10": {"a_b_c_A": [5.123, 4.914, 5.318], "angles_deg": [90.2, 90.2, 90.0], "volume_per_cation_site_A3": 33.47, "by_element": {"La": {"coordination": 6.4, "bond_A": 2.381, "bader_charge_e": 2.13}, "Hf": {"coordination": 6.7, "bond_A": 2.127, "bader_charge_e": 2.72}, "Zr": {"coordination": 6.6, "bond_A": 2.14, "bader_charge_e": 2.68}, "O": {"coordination": 3.3, "bond_A": 2.137, "bader_charge_e": -1.35}}, "mean_stress_in_the_plane_GPa": -3.8}, "r²SCAN": {"a_b_c_A": [5.139, 4.925, 5.329], "angles_deg": [90.2, 90.2, 90.0]}, "PBEsol": {"a_b_c_A": [5.113, 4.908, 5.311], "angles_deg": [90.2, 90.2, 90.0]}, "LDA": {"a_b_c_A": [5.068, 4.872, 5.271], "angles_deg": [90.2, 90.2, 90.0]}, "gap_eV": {"r²SCAN+rVV10": 4.1, "r²SCAN": 4.16, "PBEsol": 3.62, "LDA": 3.57, "HSE06": 5.17}, "last_filled_and_first_empty_levels'_shifts_from_the_polar_phase_eV": {"HSE06": [-0.09, -0.2]}, "lowest_sites_found": [{"what": "anion vacancy", "bonded_sites": ["Hf", "La", "Zr"], "nearest_dopant_A": 2.0}]}, "tetragonal (P4₂/nmc)": {"search": "PET-MAD relaxed 1 start, of which 0 kept this phase, and r²SCAN+rVV10 refined 1.", "r²SCAN+rVV10": {"a_b_c_A": [5.123, 4.914, 5.284], "angles_deg": [90.0, 89.3, 90.0], "volume_per_cation_site_A3": 33.25, "by_element": {"La": {"coordination": 7.1, "bond_A": 2.404, "bader_charge_e": 2.14}, "Hf": {"coordination": 6.4, "bond_A": 2.111, "bader_charge_e": 2.72}, "Zr": {"coordination": 6.5, "bond_A": 2.131, "bader_charge_e": 2.69}, "O": {"coordination": 3.3, "bond_A": 2.129, "bader_charge_e": -1.35}}, "mean_stress_in_the_plane_GPa": -9.7, "rms_shift_from_the_pure_phase_A": 0.25, "share_of_Hf_and_Zr_with_eight_bonds_of_those_that_vacancies_allow": 0.65}, "PBEsol": {"a_b_c_A": [5.113, 4.908, 5.268], "angles_deg": [89.9, 89.3, 90.0]}, "LDA": {"a_b_c_A": [5.068, 4.872, 5.205], "angles_deg": [90.1, 89.6, 90.0]}, "gap_eV": {"r²SCAN+rVV10": 4.54, "PBEsol": 4.04, "LDA": 4.01, "HSE06": 5.66}, "last_filled_and_first_empty_levels'_shifts_from_the_polar_phase_eV": {"HSE06": [-0.13, 0.25]}, "lowest_sites_found": [{"what": "anion vacancy", "bonded_sites": ["Hf", "La", "Zr", "Zr"], "nearest_dopant_A": 2.1}]}, "best-oriented polar": {"search": "PET-MAD relaxed 18 starts, of which 18 kept this phase, and r²SCAN+rVV10 refined 1.", "r²SCAN+rVV10": {"a_b_c_A": [5.123, 4.914, 5.34], "angles_deg": [90.1, 90.0, 90.0], "volume_per_cation_site_A3": 33.61, "by_element": {"La": {"coordination": 6.4, "bond_A": 2.385, "bader_charge_e": 2.13}, "Hf": {"coordination": 6.7, "bond_A": 2.124, "bader_charge_e": 2.72}, "Zr": {"coordination": 6.5, "bond_A": 2.133, "bader_charge_e": 2.68}, "O": {"coordination": 3.3, "bond_A": 2.132, "bader_charge_e": -1.35}}, "mean_stress_in_the_plane_GPa": -5.0}, "r²SCAN": {"a_b_c_A": [5.139, 4.925, 5.356], "angles_deg": [90.1, 90.0, 90.0]}, "PBEsol": {"a_b_c_A": [5.113, 4.908, 5.332], "angles_deg": [90.1, 90.0, 90.0]}, "LDA": {"a_b_c_A": [5.068, 4.872, 5.287], "angles_deg": [90.1, 90.0, 90.0]}, "gap_eV": {"r²SCAN+rVV10": 4.06, "r²SCAN": 4.09, "PBEsol": 3.57, "LDA": 3.54, "HSE06": 5.13}, "last_filled_and_first_empty_levels'_shifts_from_the_polar_phase_eV": {"HSE06": [-0.1, -0.26]}}, "non-polar orthorhombic (Pbcn)": {"not_found": "It wasn't found without stress, so it wasn't tried as a film."}}, "r²SCAN+rVV10_structure_of_the_polar_phase": {"cell_A": [[10.245, 0.0, 0.0], [0.0, 9.828, 0.0], [-0.029, 0.036, 10.446]], "fractional_positions": {"La": "0.0118 0.9968 0.0131; 0.2495 0.4826 0.2490", "Hf": "0.0166 0.0128 0.4994; 0.9809 0.2408 0.7525; 0.0149 0.5165 0.5004; 0.9858 0.7397 0.2539; 0.2659 0.2413 0.5101; 0.2660 0.7447 0.4956; 0.5040 0.2359 0.2601; 0.4857 0.2395 0.7536; 0.5115 0.5121 0.9938; 0.5146 0.5146 0.4937; 0.4801 0.7474 0.2444; 0.7344 0.0097 0.7523; 0.7642 0.2435 0.0010; 0.7674 0.2425 0.5065; 0.7646 0.7347 0.9932", "Zr": "0.9779 0.2483 0.2576; 0.0128 0.5124 0.0069; 0.9807 0.7376 0.7462; 0.2387 0.0195 0.2606; 0.2316 0.0078 0.7441; 0.2634 0.2356 0.9875; 0.2327 0.5144 0.7353; 0.2646 0.7356 0.9916; 0.5149 0.0073 0.0024; 0.5175 0.0081 0.5031; 0.4828 0.7415 0.7467; 0.7411 0.0083 0.2506; 0.7286 0.5166 0.2485; 0.7298 0.5091 0.7466; 0.7651 0.7427 0.4997", "O": "0.1423 0.1717 0.1407; 0.1230 0.1646 0.3827; 0.1256 0.1517 0.6260; 0.1267 0.1576 0.8682; 0.0393 0.4299 0.2041; 0.1863 0.4215 0.4749; 0.0576 0.4194 0.6988; 0.1999 0.4244 0.0031; 0.1178 0.6756 0.1169; 0.1211 0.6519 0.3763; 0.1286 0.6540 0.6199; 0.1192 0.6318 0.8692; 0.0655 0.9267 0.2308; 0.1935 0.9281 0.4488; 0.0607 0.9136 0.6790; 0.1907 0.9005 0.9095; 0.3832 0.1409 0.1303; 0.3770 0.1131 0.3786; 0.3831 0.1081 0.6252; 0.3727 0.0950 0.8733; 0.4173 0.3536 0.4095; 0.3108 0.3325 0.6951; 0.4316 0.3392 0.9275; 0.3849 0.6192 0.1150; 0.3753 0.6184 0.3749; 0.3780 0.6037 0.6174; 0.3684 0.5984 0.8660; 0.3194 0.8613 0.1654; 0.4313 0.8495 0.4197; 0.3184 0.8393 0.6731; 0.4398 0.8348 0.9280; 0.6339 0.1471 0.1277; 0.6257 0.1472 0.3826; 0.6325 0.1479 0.6300; 0.6163 0.1475 0.8796; 0.5323 0.4158 0.1779; 0.6749 0.4084 0.4261; 0.5596 0.4094 0.6726; 0.6794 0.4119 0.9320; 0.6275 0.6493 0.1226; 0.6169 0.6525 0.3717; 0.6263 0.6465 0.6206; 0.6181 0.6470 0.8715; 0.5688 0.9175 0.1850; 0.6855 0.9129 0.4305; 0.5653 0.9131 0.6810; 0.6844 0.9140 0.9337; 0.8745 0.1202 0.1375; 0.8699 0.1067 0.3819; 0.8802 0.1022 0.6263; 0.8603 0.1140 0.8709; 0.7969 0.3440 0.1841; 0.9303 0.3436 0.4414; 0.8117 0.3373 0.6847; 0.9404 0.3351 0.9427; 0.8734 0.6073 0.1227; 0.8670 0.6058 0.3712; 0.8767 0.6005 0.6218; 0.8651 0.5915 0.8722; 0.8276 0.8485 0.1650; 0.9352 0.8375 0.4380; 0.8099 0.8369 0.6801; 0.9244 0.8223 0.9137"}}, "notes_on_the_results": {"doubts": ["The cell that is listed as tetragonal is so only on average. It has distorted with the cell's own period, and only 65% of the Hf and Zr that could have eight bonds keep them. An undistorted tetragonal phase would lie higher.", "In r²SCAN, the tetragonal phase relaxed to a structure nearer to the polar phase. It ended 0.12 Å rms from the pure polar phase, with 0 atoms over 0.7 Å from its sites, and 8% of the way to the antipolar phase."]}, "run_times": ["one phase's search with PET-MAD, and its r²SCAN+rVV10 relaxations in our DFT code, 10 runs (95 atoms): 592 to 3,458 s each on 4 vCPUs (AMD EPYC).", "tighter r²SCAN+rVV10 relaxations of the phases in our DFT code, 6 runs (95 atoms): 87 to 269 s each on 8 vCPUs (Intel Xeon).", "one phase's r²SCAN+rVV10 relaxations in our DFT code as a clamped film, with starts and steps from PET-MAD, 5 runs (95 atoms): 160 to 336 s each on 8 vCPUs (AMD EPYC, Intel Xeon).", "r²SCAN+rVV10 single points in our DFT code, with a search for lower electronic states and Bader charges (95 atoms): 2,058 s on 8 vCPUs (Intel Xeon).", "the phases, bands and saddle relaxed again in r²SCAN, in our DFT code, with steps from PET-MAD (95 atoms): 2,494 s on 8 vCPUs (Intel Xeon).", "tighter r²SCAN relaxations of the phases in our DFT code (95 atoms): 736 s on 8 vCPUs (Intel Xeon).", "r²SCAN single points in our DFT code, with a search for lower electronic states (95 atoms): 554 s on 8 vCPUs (AMD EPYC).", "the phases, bands and saddle relaxed again in PBEsol, in our DFT code, with steps from PET-MAD (95 atoms): 3,683 s on 8 vCPUs (AMD EPYC).", "tighter PBEsol relaxations of the phases in our DFT code (95 atoms): 303 s on 8 vCPUs (Intel Xeon).", "PBEsol single points in our DFT code, with a search for lower electronic states (95 atoms): 224 s on 8 vCPUs (AMD EPYC).", "the phases, bands and saddle relaxed again in LDA, in our DFT code, with steps from PET-MAD (95 atoms): 2,489 s on 8 vCPUs (AMD EPYC).", "tighter LDA relaxations of the phases in our DFT code (95 atoms): 347 s on 8 vCPUs (Intel Xeon).", "LDA single points in our DFT code, with a search for lower electronic states (95 atoms): 208 s on 8 vCPUs (Intel Xeon).", "HSE06 single points in our DFT code, with a search for lower electronic states (95 atoms): 3,288 s on 16 vCPUs (Intel Xeon).", "HSE06 single points in our DFT code, with a search for lower electronic states (95 atoms): 14 s on one H100."]}